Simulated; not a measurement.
{"formula": "Ca2Ti3O8", "space_group": "P6_3mc", "property": "lattice thermal conductivity", "of": {"temperature_K": 300}, "method": {"name": "harmonic phonons by finite displacements in r²SCAN", "program": "Our DFT code for the forces and phonopy 4.13 for the interpolation, with our own scripts for the force constants and sums", "known_error": "In our tests of r²SCAN, 11 of 136 crystals with a measured structure had an imaginary mode, and in 7 crystals whose lowest mode was at 20i to 73i cm⁻¹, VASP's lay within 9 cm⁻¹ of it."}, "notes": ["The remaining notes are on the crystal's structure and ground state.", "The gap in r²SCAN is typically 20 to 30% too narrow, by our tests."], "caution": "Some of these results are doubtful; see the notes after them.", "structure": {"cell": {"a": 6.039, "c": 10.481}, "sites": [["Ca", "2b", "1/3", "2/3", 0], ["Ca", "2b", "1/3", "2/3", 0.4056], ["Ti", "6c", 0.163, 0.837, 0.6846], ["O", "2a", 0, 0, 0.0859], ["O", "2b", "1/3", "2/3", 0.785], ["O", "6c", 0.1558, 0.8442, 0.2748], ["O", "6c", 0.4772, 0.5228, 0.5804]], "relaxed_in": "r²SCAN", "starting_structure": "a calculated one from the Materials Project"}, "values": {"conductivity_W_per_m_K": null}, "ground_state": {"method": "r²SCAN", "program": "our DFT code", "energy_above_hull_meV_per_atom": 116, "magnetic_order": "none"}, "notes_on_the_results": {"notes": ["No conductivity was calculated, since the Boltzmann equation needs every phonon to be real.", "There are imaginary modes at 4 of the 4 wavevectors that were calculated. The lowest calculated mode is 105i cm⁻¹ at Γ. It has 94% of its kinetic energy on Ti, and moves the atoms mostly perpendicular to c. Ti moves furthest. So the crystal would distort at 0 K, unless zero-point motion prevents it. Heat can make such a structure stable, which harmonic phonons can't show.", "The remaining notes are on the crystal's structure and ground state.", "Another structure of this formula, one from the Materials Project in space group C2/m, lies 107 meV per atom below the crystal."]}, "run_times": {"this_property": ["Our DFT code, r²SCAN single point (26 atoms, 144 k-points): 27 s on 4 vCPUs (AMD EPYC).", "Our DFT code, r²SCAN single point, 76 runs: from 26 s (26 atoms, 144 k-points) to 95 s (52 atoms, 72 k-points) on 16 vCPUs, summing to 70 min.", "Our DFT code, r²SCAN DFPT permittivity and Born charges with their ground state (26 atoms, 48 k-points, further k-points of its own for the field's response): 22 s on 16 vCPUs (AMD EPYC).", "phonopy, phonon spectrum and thermal properties from given force constants (26 atoms): 7 s on 4 vCPUs (AMD EPYC).", "phonopy, phonon density of states from given force constants (26 atoms): 4 s on 4 vCPUs (AMD EPYC).", "Together these used 19 vCPU-hours."]}}